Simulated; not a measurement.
{"formula": "CdSbP", "space_group": "C2", "property": "large polarons", "method": {"name": "r²SCAN+rVV10, by Fröhlich's model and Feynman's solution of it, from the band masses, the Born charges and the vibrations at Γ, with the response to a field in r²SCAN", "program": "dft", "known_error": "In our tests on six simple semiconductors and halides, the electrons' coupling lay within 20% of the value that follows from measurements in five (listed by Devreese, arXiv:cond-mat/0004497) and was half of it in CuCl (whose measured phonon we took from memory), and holes, edges of d or f bands and compounds of Pb, Bi or Po weren't tested."}, "notes": ["Spin–orbit coupling is left out. Where an edge is made of the levels of Sb, other than s levels, it can change that carrier's mass severalfold, and the other values change with the mass.", "Masses are in electron masses, at the polar phonons' energy from each band edge, and α is the Fröhlich coupling. The model leaves out short-range forces, which can trap a carrier whatever its α.", "Here k is in the reciprocal vectors of the cell that is given."], "caution": "Some of these results are doubtful; see the notes after them.", "structure": {"cell": {"a": 4.75, "b": 11.494, "c": 6.212, "beta": 111.72}, "sites": [["Cd", "2a", 0, 0, 0], ["Cd", "2b", 0, 0.3053, 0.5], ["Sb", "4c", 0.0273, 0.6653, 0.7815], ["P", "4c", 0.1934, 0.358, 0.1681]], "relaxed_in": "r²SCAN+rVV10", "starting_structure": "a calculated one from the Alexandria database"}, "values": {"electron_frohlich_coupling": 0.295, "electron_polaron_binding_meV": 4.4, "electron_polaron_mass_m_e": 0.24, "hole_frohlich_coupling": 0.334, "hole_polaron_binding_meV": 5.0, "hole_polaron_mass_m_e": 0.18, "mean_longitudinal_polar_phonon_meV": 15}, "ground_state": {"method": "r²SCAN+rVV10", "program": "dft", "energy_above_hull_meV_per_atom": 64, "magnetic_order": "none"}, "notes_on_the_results": {"notes": ["ε∞ is 15.68 and ε₀ is 21.4, and 1/ε∞ − 1/ε₀, as a mean over directions, is 0.0176. The longitudinal polar modes that screen most lie between 7 and 35 meV. One mean stands for them only roughly.", "Electrons, at Γ: the conductivity mass is 0.23, and α uses ⟨√m⟩² = 0.28. Summed over the polar modes, α is 0.30, and with a mean phonon of 15 meV the length √(ħ/2mω) is 30.0 Å. The polaron is bound by 4.4 meV, and its mass is 0.24. With the band's anisotropy, the coupling is taken to add to the polaron's mass as α = 0.37 would in a round band. By direction and band, the masses run from about 0.10 to 0.76 or more, so one mass stands for them only roughly. Another valley at a point near k = (0.66, 0, −0.36), 0.15 eV further from the gap, is left out.", "Holes, at the zone-boundary point k = (0, 0, 0.5): the conductivity mass is 0.16, and α uses ⟨√m⟩² = 0.29. Summed over the polar modes, α is 0.33, and with a mean phonon of 15 meV the length √(ħ/2mω) is 29.9 Å. The polaron is bound by 5.0 meV, and its mass is 0.18. With the band's anisotropy, the coupling is taken to add to the polaron's mass as α = 0.50 would in a round band. By direction and band, the masses run from about 0.058 to 2.6 or more, so one mass stands for them only roughly.", "With so narrow a calculated gap, ε∞ and a light band's mass can be far off, and the polarons' values with them.", "The remaining notes are on the crystal's structure and ground state.", "In r²SCAN+rVV10, a gap as narrow as this crystal's is often half the real one, or less."]}, "run_times": {"this_property": ["r²SCAN+rVV10 finite-difference Γ-point phonons with their ground state (6 atoms, 160 k-points): 57 s on 16 vCPUs (AMD EPYC).", "r²SCAN DFPT permittivity and Born charges with their ground state (6 atoms, 160 k-points, 1,089-point k-mesh for the density and further k-points of its own for the field's response): 2.4 min on 16 vCPUs (Intel Xeon).", "r²SCAN+rVV10 single point with band energies, 7 runs (6 atoms, 160 k-points): from 11 s (bands at 1 k-point) to 19 s (bands at 105 k-points) on 4 vCPUs (AMD EPYC), summing to 1.8 min.", "Together these used 61 vCPU-minutes."]}}